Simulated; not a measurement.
{"formula": "BaSr2O3", "space_group": "P-3m1", "property": "point defect", "of": {"defect": "O vacancy", "site": ["O", "2d", "1/3", "2/3", 0.8189]}, "method": {"name": "HSE06 supercell at one k-point, with the atoms held where r²SCAN left them after a search in PBEsol, and corrected for its size", "program": "VASP 6.6.1, with our DFT code for the band gap and the permittivities, and pydefect 0.10.1 for the correction", "known_error": "Seven anion vacancies' levels were 0.5 eV from measured ones on average."}, "notes": ["The remaining notes are on the crystal's structure and ground state.", "The gap in r²SCAN is typically 20 to 30% too narrow, by our tests."], "caution": "Some of these results are doubtful; see the notes after them.", "values": {"host_band_gap_eV": 4.16, "stable_charges": [2, 1, 0], "further_charges_may_be_stable": true, "transition_levels": [{"charges": "+2/+1", "above_valence_band_eV": 2.44, "below_conduction_band_eV": 1.72}, {"charges": "+1/0", "above_valence_band_eV": 3.96, "below_conduction_band_eV": 0.2}]}, "structure": {"cell": {"a": 3.731, "c": 9.195}, "sites": [["Ba", "1a", 0, 0, 0], ["Sr", "2d", "1/3", "2/3", 0.3404], ["O", "1b", 0, 0, 0.5], ["O", "2d", "1/3", "2/3", 0.8189]], "relaxed_in": "r²SCAN", "starting_structure": "a calculated one from the Open Quantum Materials Database"}, "ground_state": {"method": "r²SCAN", "program": "our DFT code", "energy_above_hull_meV_per_atom": 20, "magnetic_order": "none"}, "notes_on_the_results": {"notes": ["Charges from +2 to 0 were calculated, in a supercell of 54 atoms whose images lie 11.2 Å apart. There, at one mean-value k-point, away from Γ, VASP relaxed six defect structures with PBEsol, and then, with r²SCAN, the best at each charge that the defect held. A relaxation stops, often at its first step in the second functional, once it is predicted to gain under 4 meV more in the first or 8 meV in the second, and that gain is counted. One that runs out of steps may have up to 50 meV left. The size correction (after Kumagai and Oba) uses a static permittivity of 23 to 25 by axis. Of two sites it is on the one that is lowest at a charge of +2, by 0.20 eV in PBEsol. Its other charges were started only there, and on another site its levels may differ.", "VASP then ran HSE06 on three of the defect's structures and on the perfect cell, with the atoms held. Those are the states that were stable in r²SCAN or might become so, and the hybrid hasn't tested any other charge. The valence-band top is the perfect cell's highest level, moved by r²SCAN's step from its k-point to the true top, and the gap of 4.2 eV is HSE06's by our DFT code.", "As the Fermi level rises through the gap, the defect's charge goes from +2 to +1, then 0. (+2/+1) lies 2.44 eV above the valence-band top and 1.72 eV below the conduction-band bottom. (+1/0) lies 3.96 eV above the valence-band top and 0.20 eV below the conduction-band bottom. No negative state was found to be stable in the gap.", "Counting from the valence-band top, the study from r²SCAN's energies, in the same gap, has (+2/+1) at 2.48 eV; (+1/0) at 4.04 eV. Not all of that study's levels are settled.", "At a charge of +2, its 3 nearest Sr (at first 2.61 Å away) move about 0.2 Å outwards, and its 3 nearest Ba (at first 2.72 Å away) move about 0.15 Å outwards. At a charge of +1, with one unpaired electron and 77% of the atoms' spin on three Ba and three Sr, its 3 nearest Sr (at first 2.61 Å away) move about 0.1 Å outwards, and its 3 nearest Ba (at first 2.72 Å away) move about 0.1 Å outwards. At a charge of 0, its 3 nearest Sr (at first 2.61 Å away) move about 0.1 Å outwards, and its 3 nearest Ba (at first 2.72 Å away) move about 0.05 Å outwards.", "No run was made at a negative charge, since the search stops where PBEsol shows no level of the defect's own for more electrons, so such a state isn't ruled out.", "HSE06 often makes so wide a gap too narrow, by a few tenths of an eV or, in the widest, by over 2 eV, so levels may lie further from one edge or both than is given, and one just inside the true gap may be missed."]}, "run_times": {"this_property": ["Our DFT code, r²SCAN single point (6 atoms, 72 k-points): 3 s on 4 vCPUs (Intel Xeon 6975P-C).", "Our DFT code, HSE06 single point with band energies (6 atoms, 50 k-points, bands at 1 k-point): 14 s on 16 vCPUs (AMD EPYC).", "Our DFT code, r²SCAN single point with band energies (6 atoms, 243 k-points, bands at 4 k-points): 5 s on 4 vCPUs (Intel Xeon 6975P-C).", "Our DFT code, r²SCAN DFPT Γ-point phonons, permittivity and Born charges with their ground state (6 atoms, 72 k-points, further k-points of its own for the field's response): 23 s on 4 vCPUs (Intel Xeon Platinum 8488C).", "pydefect, finite-size charge corrections, 8 runs: 2 to 3 s each on 4 vCPUs (AMD EPYC), summing to 21 s.", "Its runs, timed or not, include those on the perfect crystal, and the semilocal search for the defect's structures."]}}